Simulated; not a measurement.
{"formula": "Rb2CuZnF6", "space_group": "I4/mmm", "property": "magnetic ground state among collinear orders", "method": {"name": "r²SCAN", "program": "dft", "known_error": "On insulators without a U in our tests, it told rightly whether a magnet has a net moment or is an antiferromagnet in 124 of 135, missed measured ordered moments by 0.4 μB on average, and gave an order to 9 of 22 that really have none. Its competing phases and elements may have used any of our builds. Put on one zero, their energies agreed within 0.13 meV per atom in nine of ten, but about one magnetic run in fifty ended in another state."}, "notes": ["The moments are spins alone, and a site's is that within a sphere whose radius is about 0.4 of its atom's shortest bond.", "A label such as F2 counts that element's sites, in the structure's order."], "caution": "Some of these results are doubtful; see the notes after them.", "structure": {"cell": {"a": 5.708, "c": 8.689}, "sites": [["Rb", "4d", 0, 0.5, 0.25], ["Cu", "2a", 0, 0, 0], ["Zn", "2b", 0, 0, 0.5], ["F", "4e", 0, 0, 0.2775], ["F", "8h", 0.2382, 0.2382, 0]], "relaxed_in": "r²SCAN", "starting_structure": "a calculated one from the Alexandria database"}, "values": {"magnetic_order": "antiferromagnetic", "kind_of_order_is_decided_in_this_method": true, "net_moment_μB_per_formula_unit": 0.0, "site_moments_μB": {"Cu": [0.76, -0.76], "F2": [0.05, -0.05]}, "list_of_orders": [{"order": "the ground state's order (spins opposed in all of the Cu–Cu pairs at 5.71 Å and half at 5.93 Å)", "energy_meV_per_magnetic_atom": -2.3}, {"order": "spins opposed in half of the Cu–Cu pairs at 5.71 Å and half at 5.93 Å", "energy_meV_per_magnetic_atom": -1.0}, {"order": "parallel spins", "energy_meV_per_magnetic_atom": 0}, {"order": "spins opposed in none of the Cu–Cu pairs at 5.71 Å and all at 5.93 Å", "energy_meV_per_magnetic_atom": 1.9}]}, "ground_state": {"method": "r²SCAN", "program": "dft", "energy_above_hull_meV_per_atom": 10}, "notes_on_the_results": {"notes": ["By their coarse meshes of k-points, the list's energies can be several meV off.", "Spins are opposed in all of the Cu–Cu pairs at 5.71 Å and in half at 5.93 Å. The spins form alternating (110) layers, 4.0 Å apart.", "This is the lowest state found from five collinear starts. The list's distances and energies, per Cu, are from rougher runs with fewer k-points, on the structure relaxed from parallel spins. With the full k-points, and relaxed only where that promised a gain, this state lies 2.3 meV per Cu below parallel spins. Relaxing this order promised next to no gain, so its structure is the one to which the parallel start relaxed. The list leaves out the state without moments, which lies at +577.", "Without a U, the gap in r²SCAN of a compound with moments on an open d shell can be several times too narrow."]}}